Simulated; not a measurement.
{"step": "SiF* + H* → HF* + Si*", "face": "CsCl-type RuSi(110)", "about": "Part of a network of reactions for the thermal atomic layer deposition of RuSi on itself. The slab was cut from the crystal at rev-vdW-DF2's lattice (a = 2.931 Å), and is 6.3 Å thick, with its lowest 50% of atoms held and Ru and Si outermost. In rev-vdW-DF2 it had the lowest surface energy of 8 endings of 5 low-index faces that aren't polar, each in its smallest cell, at chemical potentials midway between those of the film's equilibria with its two neighbouring solids. In rev-vdW-DF2's tests of this slab with Cl, CO and an adatom, a finer k-mesh than the energies' moved an energy of adsorption by up to 0.03 eV (1.5%), a wider cell (where the site was the same) by 0.02 eV (1.1%), and more held layers by 0.04 eV (2.2%), where the percentages are of those energies' mean size. The film is taken to be this form of the crystal, though it may grow in another, or be amorphous.", "method": "Plane-wave PAW DFT in our DFT code. rev-vdW-DF2 made the structures and vibrations, from starts that learned potentials proposed, and r²SCAN+rVV10, optB88-vdW and RPBE are single points on those structures. optB88-vdW is close kin to rev-vdW-DF2, so their agreement shows little, and RPBE has no dispersion, so it binds large fragments too weakly. A star marks what is adsorbed. Each fragment is alone in its cell on a clean face, where a film that grows is crowded and rough. Energies are electronic, with no zero-point energy unless they say so. The slab is Ru32Si32, with its lowest 32 atoms held, in a cell of 0.97 nm² by 22.5 Å, with a dipole correction. Its k-mesh is 2×2 shifted for structures and 3×3 for energies, which are extrapolated from a Gaussian smearing of 0.2 eV. Each energy had a search for lower electronic states. rev-vdW-DF2's also tested for a magnet, and the other methods have spin only where it found one. Wavenumbers are with the slab held still, so by the reduced mass the stretch of a bond to one of its atoms is too low, by up to about half where that atom is much the lighter. Reactants and products are each at their lowest found, and apart, from runs that aren't among those timed here. Atoms count as bonded within 1.22 times the sum of their covalent radii plus 0.1 Å, and hollows of different stacking aren't told apart.", "search": "The learned potential PET-MAD began 18 scans and 40 guesses with the bonds half made, and refined the lowest, which it also tried at 24 other places. Another learned potential climbed from 32 copies of the lowest tops. DFT tried 2 of the lowest paths, and a lower one may exist. Moves between sites and conformers are taken to be faster than the step. One calculator jumped between all these structures, which is the likely cause of any warning on its trajectory's energy.", "known_errors": ["Against 15 barriers of small molecules on Ru, Rh, Ir and NiAl, derived from measurements (three are those of functionals that match molecular beams, one of them RPBE), the mean absolute error was 0.41 eV (46% of the mean size) in rev-vdW-DF2, 0.50 (55%) in r²SCAN+rVV10, 0.35 (39%) in optB88-vdW and 0.16 (18%) in RPBE. On average rev-vdW-DF2 put the 7 from the gas 0.56 eV (77%) too low, the 5 splittings on the surface 0.29 eV (31%) too low and the 3 recombinations 0.28 eV (22%) too high. In rev-vdW-DF2, 29 differences between them of over 0.2 eV (0.87 on average) were 58% off, and 86% had the right sign. So rev-vdW-DF2 missed our pass mark (0.2 eV and 25%, with differences under 50% off and 85% right in sign). RPBE met it. Trends between faces are barely tested. No measured case had a halogen, a precursor or a large ligand, or was on Mo or a silicide.", "A random 162 steps were searched again on PET-MAD alone, about three times as hard and from another seed. In rev-vdW-DF2 its top was over 0.1 eV lower (about 14% of a typical barrier) in 24, and that much higher in 11. Only 10 of the lower ones were converged saddles that lead to the products, and those were at most 0.5 eV lower.", "As a test of the program alone, VASP made r²SCAN+rVV10 single points on the same structures for 1099 steps of smaller fragments without spin. Its barriers differed from our DFT code's by a mean 0.004 eV (0.6% of their mean size), and by at most 0.03."], "outcome": "The top is a saddle that was converged on DFT's forces, with a negative curvature along its mode. DFT relaxations from its two sides gave the structures before and after it. Those could stop at 0.05 eV/Å, so either may be a shelf and no true minimum.", "top_above_the_reactants_eV": {"rev-vdW-DF2": 2.02, "r²SCAN+rVV10": 2.3, "optB88-vdW": 2.04, "RPBE": 2.09, "range": "0.28 eV, 13% of their mean size (0.28 eV without RPBE)"}, "reaction_energy_eV": {"rev-vdW-DF2": 1.78, "r²SCAN+rVV10": 2.02, "optB88-vdW": 1.77, "RPBE": 1.64, "range": "0.38 eV, 21% of their mean size (0.25 eV without RPBE)", "signs": "agree"}, "rates": {"about": "By transition-state theory, at kT/h over the highest in free energy of the top and the two sides, with no tunnelling, diffusion or count of equivalent paths. Where two fragments meet, a constant is per site, and is to be multiplied by both coverages. The adsorbate's atoms vibrate harmonically on a rigid slab, with imaginary modes and those under 50 cm⁻¹ raised to that, which understates the entropy of what is loosely bound.", "°C": [200, 300, 400], "forward": {"rev-vdW-DF2_zero_point_change_to_the_top_eV": -0.08, "rev-vdW-DF2_prefactor_over_the_top_at_300_°C_per_s": "2.8e+12", "log10_rate_constant_per_s": {"rev-vdW-DF2": [-8.3, -4.6, -2.1], "r²SCAN+rVV10": [-11.2, -7.0, -4.1], "optB88-vdW": [-8.5, -4.8, -2.2], "RPBE": [-9.0, -5.2, -2.6], "range": [2.9, 2.4, 2.0], "range_without_RPBE": [2.9, 2.4, 2.0]}}, "backward": {"rev-vdW-DF2_zero_point_change_to_the_top_eV": -0.11, "rev-vdW-DF2_prefactor_over_the_top_at_300_°C_per_s": "6.9e+10", "log10_rate_constant_per_s": {"rev-vdW-DF2": [9.5, 9.7, 9.9], "r²SCAN+rVV10": [9.2, 9.4, 9.6], "optB88-vdW": [9.2, 9.4, 9.6], "RPBE": [7.3, 7.9, 8.3], "range": [2.2, 1.8, 1.6], "range_without_RPBE": [0.3, 0.3, 0.3]}}}, "in_rev-vdW-DF2": {"apart": {"SiF*": "Si to 2 Ru and 2 Si", "H*": "H to 1 Ru", "HF*": "no bond to the slab", "Si*": "Si to 2 Ru and 2 Si"}, "along_the_path": {"before": {"eV_against_the_top_on_the_structures_mesh": -2.04, "parting_F1–Si2_Å": 1.6, "forming_F1–H3_Å": 4.63, "bonded": "Si to 2 Ru and 2 Si; H to 1 Ru"}, "top": {"eV_against_the_top_on_the_structures_mesh": 0.0, "parting_F1–Si2_Å": 2.0, "forming_F1–H3_Å": 1.15, "bonded": "Si to 2 Ru and 1 Si"}, "after": {"eV_against_the_top_on_the_structures_mesh": -0.31, "parting_F1–Si2_Å": 3.13, "forming_F1–H3_Å": 0.95, "bonded": "Si to 2 Ru and 2 Si"}}, "at_the_top": {"bonds_to_the_slab_Å": {"Si2–Ru(s)": [2.35, 2.41], "Si2–Si(s)": [2.66]}, "own_bonds_Å": {"F1–Si2": 2.0, "F1–H3": 1.15}, "bader_charge_e": 0.38, "bader_charges_e": {"F1": -0.76, "Si2": 0.75, "H3": 0.39}, "work_function_eV": {"clean": 5.14, "with_it": 5.12}, "d_band_centre_of_the_bonded_atoms_when_clean_eV": -1.33, "largest_move_of_a_slab_atom_Å": 0.22, "wavenumbers_cm-1": "851i 101 124 217 230 279 563 612 872", "structure_Å": "F1 0.00 0.00 2.53; Si2 -1.21 1.41 1.79; H3 0.41 -0.64 1.66; Si(s) 0.33 0.54 -0.20; Ru(s) -0.58 2.89 -0.01; Ru(s) -2.38 0.56 -0.07"}}, "run_times": ["a search for a fragment's poses with the learned potential PET-MAD (66 atoms): 77 s on 16 vCPUs (AMD EPYC).", "a search for a step's saddles with the learned potential PET-MAD (67 atoms): 1,209 s on 16 vCPUs (Intel Xeon).", "rev-vdW-DF2 search for a saddle and its ends in our DFT code, with the learned potential PET-MAD choosing the steps (67 atoms): 349 s on 16 vCPUs (AMD EPYC).", "rev-vdW-DF2 relaxation of a slab in our DFT code (64 atoms): 22 s on 16 vCPUs (AMD EPYC).", "rev-vdW-DF2 single point on a slab in our DFT code, with a search for lower electronic states, 3 runs (64 to 67 atoms): 13 to 168 s each on 16 vCPUs (AMD EPYC).", "r²SCAN+rVV10 single point on a slab in our DFT code, with a search for lower electronic states, 2 runs (64 to 67 atoms): 57 to 306 s each on 16 vCPUs (AMD EPYC, Intel Xeon).", "optB88-vdW single point on a slab in our DFT code, with a search for lower electronic states, 2 runs (64 to 67 atoms): 25 to 116 s each on 16 vCPUs (AMD EPYC, Intel Xeon).", "RPBE single point on a slab in our DFT code, with a search for lower electronic states, 2 runs (64 to 67 atoms): 15 to 65 s each on 16 vCPUs (AMD EPYC, Intel Xeon).", "searches for saddles and their ends with a learned potential, and not DFT (67 atoms): 5 s on one shared H100.", "rev-vdW-DF2 force constants of an adsorbate by finite differences in our DFT code (67 atoms): 235 s on 16 vCPUs (Intel Xeon)."]}